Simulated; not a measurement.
{"step": "SiH3CH3* → SiH2CH3* + H*", "covered_by": "Br*, 10 in the cell, or 6.5 a nm²", "face": "NbSi₂(10-12)", "about": "Part of a network of reactions for the thermal atomic layer deposition of NbSi2 on itself. The slab was cut from the crystal at rev-vdW-DF2's lattice (a = 4.810, c = 6.607 Å), and is 7.6 Å thick, with its lowest 52% of atoms held and Si outermost. In rev-vdW-DF2 it had the lowest surface energy, by only 1 to 3%, of 24 endings of 6 low-index faces that aren't polar, each in its smallest cell, at chemical potentials midway between those of the film's equilibria with its two neighbouring solids. In rev-vdW-DF2's tests of this slab with Cl, CO and an adatom, a finer k-mesh than the energies' moved an energy of adsorption by up to 0.006 eV (0.5%), a wider cell (where the site was the same) by 0.01 eV (1.0%), and more held layers by 0.03 eV (2.5%), where the percentages are of those energies' mean size.", "method": "Plane-wave PAW DFT in our DFT code. rev-vdW-DF2 made the structures and vibrations, from starts that learned potentials proposed, and r²SCAN+rVV10, optB88-vdW and RPBE are single points on those structures. optB88-vdW is close kin to rev-vdW-DF2, so their agreement shows little. RPBE has no dispersion, so it binds large fragments too weakly, to the slab and to each other. A star marks what is adsorbed. Energies are electronic, with no zero-point energy unless they say so. PET-MAD ran with D3 dispersion. The slab is Nb27Si60, with its lowest 45 atoms held, in a cell of 1.53 nm² by 25 Å, with a dipole correction. Its k-mesh is 2×2 shifted for structures and 3×3 shifted for energies, which are extrapolated from a Gaussian smearing of 0.2 eV. Each energy had a search for lower electronic states. rev-vdW-DF2's also tested for a magnet, and the other methods have spin only where it found one. In a bond or a structure the slab's atoms are marked (s) and the layer's (l), and z is from the slab's highest atom under the layer alone. Atoms count as bonded within 1.22 times the sum of their covalent radii plus 0.1 Å, and hollows of different stacking aren't told apart. Wavenumbers are with the slab held still, so by the reduced mass the stretch of a bond to one of its atoms is too low, by up to about half where that atom is much the lighter. The layer is held still too, so the stretch of a heavy atom's bond to one of its light atoms can be several times too low. The layer's copies are spectators, and whatever the equation names is added to them. Every structure has that same count, which stay whole on the slab but are arranged anew, and its energy is taken against the layer alone, as its own search arranged it, which needn't be the lowest way. What is added can squeeze the spectators into the rest of a small cell, which can cost more than on a wide face at this coverage. Only a metal atom that is added, bare or in a complex, may bond to spectators, and not if one of its ligands is their like. Any other bond to one counts as another species, and so as another step. Whether such a layer would form, or last at a process's temperature, isn't tested here. Each reactant and product is at its lowest found, in a cell of its own with the whole layer. But SiH3CH3* was sought by landing the free molecule, so a lower form may lie behind a barrier. A path may pass through such a form, and the values still count from the given one.", "the_layer_alone_in_rev-vdW-DF2": {"copies_by_their_bonds": {"Br to 1 Nb and 1 Si": 6, "Br to 1 Si": 3, "Br to 1 Nb and 2 Si": 1}, "it_rebuilds_the_face": "It moves atoms of the slab by up to about 1.2 Å."}, "search": "The learned potential PET-MAD began 18 scans and 40 guesses with the bonds half made, tried tops in 80 further arrangements of the spectators, and refined the lowest. DFT tried 3 of its lowest paths, and a lower one may exist. Moves between sites, of the spectators too, are taken to be faster than the step.", "known_errors": ["Against 15 barriers of small molecules on Ru, Rh, Ir and NiAl, derived from measurements (three are those of functionals that match molecular beams, one of them RPBE), the mean absolute error was 0.41 eV (46% of the mean size) in rev-vdW-DF2, 0.50 (55%) in r²SCAN+rVV10, 0.35 (39%) in optB88-vdW and 0.16 (18%) in RPBE. On average rev-vdW-DF2 put the 7 from the gas 0.56 eV (77%) too low, the 5 splittings on the surface 0.29 eV (31%) too low and the 3 recombinations 0.28 eV (22%) too high. In rev-vdW-DF2, 29 differences between them of over 0.2 eV (0.87 on average) were 58% off, and 86% had the right sign. So rev-vdW-DF2 missed our pass mark (0.2 eV and 25%, with differences under 50% off and 85% right in sign). RPBE met it. Trends between faces are barely tested. No measured case had a halogen, a precursor or a large ligand, or was on Mo or a silicide.", "That check is of clean faces. Among spectators only two values were checked, water's binding among O on Ru and CO's barrier to burning among O on Rh (with 0.44 of a layer, against the measured 0.5), and the mean absolute error was 0.18 eV (20% of the mean size) in rev-vdW-DF2, 0.33 (37%) in r²SCAN+rVV10, 0.18 (21%) in optB88-vdW and 0.27 (30%) in RPBE. These are too few for a pass.", "A lower arrangement may exist. A fragment that is no step's reactant has seldom had such a start.", "Of 161 random states and tops on covered faces, a search twice as long from another seed found one lower by over 0.1 eV for 29 (18%), by 1.12 eV at most, and only a higher one for 25. It found one for 1 of the 2 that had none.", "In 14 random cases with no spin in the narrower cells, VASP's r²SCAN+rVV10 gave the saddles' heights over their two ends within 0.008 eV of this program's on average (1.0% of their mean size), and 0.04 eV at worst."], "outcome": "The top is a saddle that was converged on DFT's forces, with a negative curvature along its mode. DFT relaxations from its two sides gave the structures before and after it. Those could stop at 0.05 eV/Å, so either may be a shelf and no true minimum.", "top_above_the_reactants_eV": {"covered": {"rev-vdW-DF2": 0.65, "r²SCAN+rVV10": 0.79, "optB88-vdW": 0.88, "RPBE": 1.21, "range": "0.56 eV, 63% of their mean size (0.23 eV without RPBE)"}, "clean": {"rev-vdW-DF2": 0.03, "r²SCAN+rVV10": 0.03, "optB88-vdW": 0.05, "RPBE": 0.04}}, "top_above_the_free_molecule_eV": {"covered": {"rev-vdW-DF2": 0.37, "r²SCAN+rVV10": 0.5, "optB88-vdW": 0.51, "RPBE": 1.4, "range": "1.03 eV, 148% of their mean size (0.14 eV without RPBE)", "signs": "agree"}, "clean": {"rev-vdW-DF2": -0.82, "r²SCAN+rVV10": -0.88, "optB88-vdW": -0.65, "RPBE": -0.06}}, "top_above_the_products_eV": {"covered": {"rev-vdW-DF2": 0.79, "r²SCAN+rVV10": 1.07, "optB88-vdW": 0.79, "RPBE": 0.69, "range": "0.38 eV, 46% of their mean size (0.28 eV without RPBE)"}, "clean": {"rev-vdW-DF2": 0.72, "r²SCAN+rVV10": 0.81, "optB88-vdW": 0.65, "RPBE": 0.65}}, "reaction_energy_eV": {"covered": {"rev-vdW-DF2": -0.14, "r²SCAN+rVV10": -0.28, "optB88-vdW": 0.09, "RPBE": 0.52, "range": "0.80 eV, 311% of their mean size (0.37 eV without RPBE)", "signs": "differ"}, "clean": {"rev-vdW-DF2": -0.69, "r²SCAN+rVV10": -0.78, "optB88-vdW": -0.6, "RPBE": -0.62}}, "rise_of_the_top_from_the_clean_face_eV": {"rev-vdW-DF2": 1.19, "r²SCAN+rVV10": 1.38, "optB88-vdW": 1.16, "RPBE": 1.45, "range": "0.29 eV, 22% of their mean size (0.22 eV without RPBE)", "signs": "agree"}, "rates": {"about": "By transition-state theory, at kT/h over the highest in free energy of the top and the two sides, with no tunnelling, diffusion or count of equivalent paths. Where two fragments meet, a constant is per site, and is to be multiplied by both coverages. The adsorbate's atoms vibrate harmonically on a rigid slab, with imaginary modes and those under 50 cm⁻¹ raised to that, which understates the entropy of what is loosely bound. They leave out the layer's own vibrations and the entropy of its arrangements.", "°C": [200, 300, 400], "forward": {"rev-vdW-DF2_zero_point_change_to_the_top_eV": -0.09, "rev-vdW-DF2_prefactor_over_the_top_at_300_°C_per_s": "9.6e+10", "log10_rate_constant_per_s": {"rev-vdW-DF2": [5.1, 6.1, 6.8], "r²SCAN+rVV10": [3.6, 4.9, 5.8], "optB88-vdW": [2.6, 4.1, 5.1], "RPBE": [-0.8, 1.2, 2.7], "range": [5.9, 4.9, 4.1], "range_without_RPBE": [2.5, 2.0, 1.7]}}, "backward": {"rev-vdW-DF2_zero_point_change_to_the_top_eV": -0.03, "rev-vdW-DF2_prefactor_over_the_top_at_300_°C_per_s": "2.5e+13", "log10_rate_constant_per_s": {"rev-vdW-DF2": [5.2, 6.7, 7.7], "r²SCAN+rVV10": [2.3, 4.3, 5.7], "optB88-vdW": [5.3, 6.7, 7.8], "RPBE": [6.4, 7.7, 8.6], "range": [4.1, 3.4, 2.9], "range_without_RPBE": [3.0, 2.4, 2.1]}}, "from_the_gas": {"about": "Of an ideal gas that is trapped at every collision, and then either leaves or takes this step, on 15 sites a nm². It assumes a free way to where the path begins, which may be a ready hole in the layer, so the real chance may be orders of magnitude lower.", "collisions_per_site_and_s_at_10_Pa": [12000.0, 11000.0, 10000.0], "log10_chance_per_collision_if_the_way_in_is_free": {"rev-vdW-DF2": [-7.5, -6.8, -6.3], "r²SCAN+rVV10": [-8.9, -8.0, -7.3], "optB88-vdW": [-9.0, -8.1, -7.3], "RPBE": [-18.5, -15.9, -14.0], "range": [11.0, 9.1, 7.7], "range_without_RPBE": [1.5, 1.3, 1.0]}}}, "in_rev-vdW-DF2": {"apart": {"SiH3CH3*": "it lies clear of the slab", "SiH2CH3*": "Si to 2 Nb and 1 Si; H to 1 Nb (×2)", "H*": "H to 1 Nb and 1 Si"}, "along_the_path": {"before": {"eV_against_the_top_on_the_structures_mesh": -0.03, "parting_Si5–H7_Å": 1.84, "bonded": "Si to 2 Nb and 2 Si; H to 1 Si; H to 1 Nb (×2)"}, "top": {"eV_against_the_top_on_the_structures_mesh": 0.0, "parting_Si5–H7_Å": 2.29, "bonded": "Si to 2 Nb and 3 Si; H to 1 Si; H to 1 Nb (×2)"}, "after": {"eV_against_the_top_on_the_structures_mesh": -0.06, "parting_Si5–H7_Å": 2.83, "bonded": "Si to 2 Nb and 3 Si; H to 1 Si; H to 1 Nb and 1 Si; H to 1 Nb"}}, "at_the_top": {"bonds_to_the_slab_Å": {"Si5–Nb(s)": [2.6, 2.71], "Si5–Si(s)": [2.77, 2.87, 2.92], "H6–Si(s)": [1.72], "H7–Nb(s)": [1.82], "H8–Nb(s)": [1.89]}, "own_bonds_Å": {"C1–H2": 1.1, "C1–H3": 1.1, "C1–H4": 1.1, "C1–Si5": 1.89, "Si5–H6": 1.65, "Si5–H8": 1.68}, "bader_charge_e": -0.64, "bader_charges_e": {"C1": -0.71, "H2": 0.05, "H3": 0.04, "H4": 0.04, "Si5": 1.49, "H6": -0.67, "H7": -0.31, "H8": -0.57}, "work_function_eV": {"the_layer_alone": 4.99, "with_it": 5.12}, "wavenumbers_cm-1": "278i 76 131 153 205 229 251 386 562 648 679 766 781 1178 1227 1250 1375 1395 1397 1488 1675 2951 3035 3044", "to_the_nearest_spectators_Å": ["H6–Br(l) 2.60", "H8–Br(l) 2.93", "H7–Br(l) 3.01"], "structure_Å": "C1 0.00 0.00 2.53; H2 0.77 -0.68 2.92; H3 -0.94 -0.18 3.07; H4 0.31 1.04 2.70; Si5 -0.26 -0.31 0.69; H6 -1.89 -0.47 0.68; H7 1.70 -1.49 0.69; H8 -0.40 1.32 0.33; Nb(s) -0.18 1.22 -1.55; Nb(s) 1.16 -1.62 -1.04; Si(s) -2.54 0.17 -0.78; Si(s) 2.15 0.68 -0.52; Si(s) -1.08 -2.96 -0.17; Br(l) -4.19 -1.63 1.04; Br(l) 0.40 3.84 1.59; Br(l) 3.64 -3.28 2.13"}}, "notes": ["SiH3CH3* is bound differently on the clean face (Si to 2 Nb and 1 Si; H to 1 Nb (×2)), so the two faces' values are of unlike states.", "In RPBE the reactant lies above the free molecule at this structure, so barriers and rates from that state mean little there."], "doubts": ["Some of these results are doubtful; see the notes after them."], "notes_on_the_results": {"doubts": ["SiH3CH3*, with the layer, moves an atom of the slab by about 1.21 Å, so it doesn't simply lie on the face as that was cut.", "In rev-vdW-DF2 1 of 5 starts of SiH3CH3* didn't stay as they were. The lowest of those became SiH2CH3* + H*, 0.99 eV above the given state, which may be short-lived.", "SiH2CH3*, with the layer, moves an atom of the slab by about 1.42 Å, so it doesn't simply lie on the face as that was cut.", "H*, with the layer, moves an atom of the slab by about 1.17 Å, so it doesn't simply lie on the face as that was cut.", "The top, with the layer, moves an atom of the slab by about 1.01 Å, so it doesn't simply lie on the face as that was cut."]}, "run_times": ["a search for a fragment's layers with the learned potential PET-MAD (109 atoms): 3,248 s on 16 vCPUs (AMD EPYC).", "anneals by molecular dynamics, and relaxations with a learned potential, and not DFT (97 atoms): 101 s on one shared H100.", "relaxations with a learned potential, and not DFT (97 atoms): 2 s on one shared H100.", "rev-vdW-DF2 relaxation of a slab in our DFT code, 5 runs (97 atoms): 84 to 144 s each on 16 vCPUs (AMD EPYC, Intel Xeon).", "rev-vdW-DF2 single point on a slab in our DFT code, with a search for lower electronic states, 3 runs (97 to 105 atoms): 35 to 411 s each on 16 vCPUs (AMD EPYC, Intel Xeon).", "a search for a fragment's poses with the learned potential PET-MAD (95 atoms): 298 s on 16 vCPUs (Intel Xeon).", "a search for a step's saddles with the learned potential PET-MAD, 2 runs (95 to 105 atoms): 639 to 1,282 s each on 16 vCPUs (AMD EPYC).", "a search for a fragment's poses among spectators with the learned potential PET-MAD (105 atoms): 1,272 s on 16 vCPUs (AMD EPYC).", "rev-vdW-DF2 search for a saddle and its ends in our DFT code, with the learned potential PET-MAD choosing the steps (105 atoms): 816 s on 16 vCPUs (AMD EPYC).", "r²SCAN+rVV10 single point on a slab in our DFT code, with a search for lower electronic states, 2 runs (97 to 105 atoms): 182 to 394 s each on 16 vCPUs (AMD EPYC, Intel Xeon).", "optB88-vdW single point on a slab in our DFT code, with a search for lower electronic states, 2 runs (97 to 105 atoms): 50 to 101 s each on 16 vCPUs (AMD EPYC, Intel Xeon).", "RPBE single point on a slab in our DFT code, with a search for lower electronic states, 2 runs (97 to 105 atoms): 42 to 50 s each on 16 vCPUs (AMD EPYC).", "rev-vdW-DF2 force constants of an adsorbate by finite differences in our DFT code, 2 runs (105 atoms): 312 to 368 s each on 16 vCPUs (AMD EPYC)."]}